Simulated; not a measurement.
{"formula": "SrHf4(AsO4)6", "space_group": "R-3", "property": "surface energy and band edges", "of": {"face": "(1 0 -1 4)", "termination": "O, with Hf2O2 at 0.30 Å beneath it as cut"}, "method": {"name": "r²SCAN on a slab, with HSE06 for the band edges that are marked so", "program": "dft", "known_error": "In our tests on ten faces, ionisation energies were on average 0.4 eV off in HSE06 and 0.8 in r²SCAN, and up to 1.1 and 1.7 too low (MgO), and seven faces' affinities 0.3 and 0.4 eV off on average, and up to 0.9 and 1.2; the surface energy is untested."}, "notes": ["The band edges are the crystal's own, and leave out the face's states in the gap.", "The cut parts a slightly buckled plane of atoms, and a face that ends in the whole plane can have very different values.", "The cut breaks 6.9 Hf–O (2.04 to 2.12 Å) and 1.7 Sr–O (2.60 Å) bonds per nm², for the two new faces together.", "The slab is bare and stoichiometric. A learned potential (PET-OMat) chose its cut and starting positions, from which r²SCAN relaxed it, with its middle held. A reconstruction may have been missed.", "The values leave out spin–orbit coupling.", "The remaining notes are on the crystal's structure and ground state.", "The gap in r²SCAN is typically 20 to 30% too narrow, by our tests."], "values": {"surface_energy_J_per_m2": 1.02, "ionisation_energy_eV": 7.89, "electron_affinity_eV": 2.62, "ionisation_energy_hse06_eV": 8.73, "electron_affinity_hse06_eV": 2.25, "gap_at_face_eV": 3.9, "filled_surface_states_above_valence_top_eV": 1.03, "empty_surface_states_below_conduction_bottom_eV": 0.34, "tensile_surface_stress_averaged_over_directions_N_per_m": 0.3, "outer_atoms_move_out_from_slab_middle_A": {"O": -0.02}}, "structure": {"cell": {"a": 8.931, "c": 23.975}, "sites": [["Sr", "3a", 0, 0, 0], ["Hf", "6c", 0, 0, 0.1466], ["Hf", "6c", 0, 0, 0.3553], ["As", "18f", 0.0058, 0.2863, 0.748], ["O", "18f", 0.0044, 0.8119, 0.1914], ["O", "18f", 0.0148, 0.182, 0.0866], ["O", "18f", 0.0746, 0.2184, 0.4012], ["O", "18f", 0.0819, 0.2162, 0.6963]], "relaxed_in": "r²SCAN", "starting_structure": "a guess, made by putting other elements into another crystal's structure, and relaxing or resizing it with learned potentials", "slab": {"atoms": 175, "thickness_A": 23.7, "surface_cell": {"a": 8.93, "b": 13.05, "gamma": 90.0}}}, "ground_state": {"method": "r²SCAN", "program": "dft", "energy_above_hull_meV_per_atom": 0, "magnetic_order": "none"}, "run_times": {"this_property": ["The learned potential PET-OMat, first guess at the structure, which DFT may not use (35 atoms): 10 s on 4 vCPUs (AMD EPYC).", "The learned potential PET-OMat, screening and relaxations of candidate slabs, 4 runs: from 98 s (at most 128 atoms, 1 face) to 18 min (at most 128 atoms, 9 faces) on 16 vCPUs (AMD EPYC), summing to 34 min.", "r²SCAN relaxation in a fixed cell, 6 runs (4 k-points, cell with vacuum): from 20 s (70 atoms, 6 steps) to 4.2 min (175 atoms, 7 steps) on 16 vCPUs, summing to 11 min.", "r²SCAN single point, 17 runs: from 10 s (35 atoms, 36 k-points) to 17 min (105 atoms, 42 k-points, cell with vacuum) on 16 vCPUs, summing to 49 min.", "r²SCAN single point with band energies, 3 runs (cell with vacuum): from 79 s (105 atoms, 9 k-points, bands at 8 k-points) to 4.3 min (105 atoms, 9 k-points, bands at 17 k-points) on 16 vCPUs, summing to 9.8 min.", "r²SCAN single point with band energies (35 atoms, 16 k-points, bands at 1 k-point): 11 s on 4 vCPUs (Intel Xeon).", "HSE06 single point with band energies (35 atoms, 16 k-points, bands at 2 k-points): 77 s on 16 vCPUs (Intel Xeon).", "HSE06 single point, 3 runs (cell with vacuum): from 2.5 min to 3.7 min (both of those: 70 atoms, 4 k-points) on 16 vCPUs (Intel Xeon), summing to 9.5 min.", "Together these used 30 vCPU-hours.", "These runs were for 5 cuts of its faces together."]}}